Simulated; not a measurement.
{"formula": "CuMg2GaS4", "space_group": "I-42m", "property": "quasiparticle band gap", "method": {"name": "G₀W₀ from r²SCAN with the DFT code's correction for the incomplete basis, without phonons or spin–orbit coupling, but for the values that name the coupling", "program": "The DFT code, with the basis correction from", "known_error": "In our tests on 40 compounds of Cu, G₀W₀ from r²SCAN with the basis correction and the self-energy's diagonal alone missed 26 measured band gaps by 0.3 eV on average (by 14% in the median) and by 0.8 at worst, and was too wide in 6 and too narrow in 20. It lay from 0.19 eV below to 0.78 eV above the 14 measured optical gaps, which excitons can lower, and differed from them by 7% in the median. Spin–orbit coupling was included in those tests."}, "notes": ["For the gap with spin–orbit coupling, each band edge is moved as the coupling moves it in r²SCAN.", "Excitons absorb light below this gap: by some tens of meV in a covalent semiconductor, by up to several tenths of an eV in an oxide, and by 1 to 4 eV where molecular ions or separate groups, such as NO₂⁻ or VO₄³⁻, hold them."], "values": {"band_gap_eV": 3.21, "gap_type": "direct", "valence_top_at": "Γ", "conduction_bottom_at": "Γ", "least_direct_gap_eV": 3.21, "numerical_error_eV": 0.25, "quasiparticle_weight_at_valence_top": 0.71, "quasiparticle_weight_at_conduction_bottom": 0.8, "gap_between_the_same_states_in_r²SCAN_eV": 2.06, "gap_between_the_same_states_with_bare_exchange_eV": 11.7, "band_gap_with_spin_orbit_eV": 3.2, "least_direct_gap_with_spin_orbit_eV": 3.2}, "structure": {"cell": {"a": 5.494, "c": 10.919}, "sites": [["Cu", "2a", 0, 0, 0], ["Mg", "4d", 0, 0.5, 0.25], ["Ga", "2b", 0, 0, 0.5], ["S", "8i", 0.2464, 0.2464, 0.384]], "relaxed_in": "r²SCAN", "starting_structure": "a calculated one, made by putting other elements into a structure from the Materials Project or the Crystallography Open Database and relaxing it with the learned potential PET-OMat"}, "ground_state": {"method": "r²SCAN", "program": "dft", "energy_above_hull_meV_per_atom": 38, "band_gap_eV": 2.06, "magnetic_order": "none"}, "notes_on_the_results": {"notes": ["On 32 k-points, with the screening and the empty bands cut off at 100 eV, G₀W₀'s gap is an unconverged 2.75 eV between the final edge states. Extrapolating the mesh, from 16 and 32 points, changes that by +0.06 eV. The DFT code's own correction for the incomplete basis, taken from two further runs on that finer mesh, one without it and one with it and with the program's own choice of bands and screening cutoff, changes it by +0.40 eV. The numerical error is about ±0.25 eV, mostly from the basis. The basis's share of that error isn't measured for this crystal, but is taken as 40% of the correction, and at least 0.25 eV.", "The compact d levels of Cu converge very slowly with the basis in GW, so where they form a band edge, the gap rests on the DFT code's correction for that basis, and may be off by a few tenths of an eV.", "Spin–orbit coupling changes r²SCAN's gap by under 0.02 eV.", "As is usual, this G₀W₀ takes only the self-energy's diagonal, and linearises the quasiparticle equation. The weights Z are from the runs without the basis correction.", "The DFT code gives the quasiparticle levels and their correction for the basis, and our own scripts extrapolate them in k-points and interpolate them onto a denser mesh of k-points."]}, "run_times": {"this_property": ["G₀W₀@r²SCAN quasiparticle energies with their ground state, 2 runs (8 atoms, 412 bands, 100 eV screening cutoff): 17 s (16 k-points) and 30 s (32 k-points) on 4 vCPUs (AMD EPYC).", "r²SCAN single point with band energies (8 atoms, 75 k-points, bands at 6 k-points): 6 s on 4 vCPUs (AMD EPYC 9R14).", "G₀W₀@r²SCAN quasiparticle energies without the basis correction, with their ground state (8 atoms, 32 k-points, 412 bands, 100 eV screening cutoff): 18 s on 4 vCPUs (AMD EPYC).", "G₀W₀@r²SCAN quasiparticle energies with the basis correction, with their ground state (8 atoms, 32 k-points, 261 bands, 101 eV screening cutoff): 17 s on 4 vCPUs (AMD EPYC).", "r²SCAN+SOC single point with band energies (8 atoms, 75 k-points, with a search for the band edges over many further k-points): 39 s on 4 vCPUs (Intel Xeon 6975P-C).", "Together these used 8.5 vCPU-minutes."]}}